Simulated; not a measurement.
{"title": "On fluorinated wurtzite ZnO(10-10), with 11.9 F per nm², SiCl(CH₃)₃ hands one Cl to one Zn atom, and leaves with one of the surface's halogen atoms", "sort": "barrier of a ligand exchange", "process": "A model of a step in thermal atomic layer etching. Materials and reagents are varied systematically, so this pair needn't be a known or workable etch.", "equation": "F* + SiCl(CH₃)₃ → Cl* + SiF(CH₃)₃", "notation": "A star marks what is bound to the surface. Each gas is the one written molecule, though some would condense or form dimers, as those of Al and Ga do strongly.", "surface": "fluorinated wurtzite ZnO(10-10), with 11.9 F per nm². The reacting atom is one of the top Zn atoms, chosen for its bonds to F. It starts with 4 F and 1 O as neighbours, of which no F is terminal. Only paths that hand the ligand to that atom were searched.", "series": [{"series": "On fluorides and fluorinated surfaces, SiCl(CH₃)₃ hands one Cl to a metal atom, and leaves with one of the surface's halogen atoms", "what_changes": "the surface", "here": "fluorinated wurtzite ZnO(10-10), with 11.9 F per nm²"}, {"series": "On fluorinated wurtzite ZnO(10-10), with 11.9 F per nm², a reagent hands one Cl to one Zn atom, and leaves with one of the surface's halogen atoms", "what_changes": "the reagent", "here": "SiCl(CH₃)₃"}, {"series": "On fluorinated wurtzite ZnO(10-10), with 11.9 F per nm², a compound of Si hands one Cl to one Zn atom, and leaves with one of the surface's halogen atoms", "what_changes": "the ligands that stay", "here": "SiCl(CH₃)₃"}, {"series": "On fluorinated wurtzite ZnO(10-10), with 11.9 F per nm², Si(CH₃)₃L hands one L to one Zn atom, and leaves with one of the surface's halogen atoms", "what_changes": "the ligand L", "here": "Cl"}], "method": {"slab": "The slab was cut from the bulk crystal, with 4 bilayers, of which the lowest 2 are held. Some of the top layer's O were each exchanged for two F, at places that were sought with the learned potential PET-MAD and ranked in r²SCAN+rVV10. That layer is an oxyfluoride, with about a quarter of the F below the surface. Its back has the same ending, which is held too. For this record DFT relaxed all but the 72 held atoms of the slab's 144 (Zn₆₄O₄₈F₃₂), in a periodic cell of 12.23 by 12.23 Å at 116° (1.34 nm²) that is 30 Å high.", "dft": "Plane-wave PAW DFT, with a cutoff of 570 eV (around which the plane waves fade out), the Γ point alone, Gaussian smearing of 0.02 eV and a dipole correction. Each gas is one molecule in a box, at the same cutoff. Structures were converged on r²SCAN+rVV10's own forces, to 0.03 eV/Å unless a doubt says otherwise, by our optimiser, in which a learned potential only chooses the next point. Each energy is then a single point with a search for lower electronic states, magnetic ones included. The values in HSE06-D3(BJ), rev-vdW-DF2, RPBE and ωB97M-V are such single points on r²SCAN+rVV10's structures, and not those methods' own minima or saddles. RPBE has no dispersion term, so can put a state that dispersion binds, as it does a large adsorbed molecule, far too high.", "search": "Paths were searched with the potential PET-MAD (PET-MAD-S 1.6, learned from r²SCAN without spin), with D3(BJ) added. From 16 choices of reacting atoms it relaxed 224 poses with the bonds half made, tried to climb from 33 of them to saddles, and drove the bonds from 20 other starts, and found 14 paths, repeats included. The choices were of these sorts: Si goes to a bridging F of the same Zn atom; Si goes to a bridging F that isn't bonded to that Zn atom. 3 of the lowest paths were then tried in DFT. The record gives one that runs downhill from the gas if there is one, and otherwise the lowest, preferring those without side reactions. Each saddle has a negative curvature in DFT, and was followed down on both sides. A lower path, or another reaction altogether, may exist. Any barrier between the gas and the path's start wasn't searched for in DFT. Where a path's products lie above its saddle, it was ranked mostly by their energy in the potential. The potential also searched for deeper bound states, from about 30 starts in which the ligand had already passed.", "zero_point_terms": "They are harmonic, from the vibrations of 14 atoms at and around the reacting bonds, with all the others held. None is given for a value whose free molecule isn't wholly among those atoms.", "warnings": "The optimiser's points go through the program's interface for dynamics, which can warn of a trajectory's energy whenever the search jumps to an unrelated structure. A real change of electronic state at a given structure shows against its single point, and is then listed as a doubt."}, "known_errors": ["This sort missed our check against the temperatures at which chlorosilanes begin to exchange Cl for F on fluoride powders, which tests only an order. Over 14 cases, the path's highest point over the free reagent in r²SCAN+rVV10 put 16 of 22 like pairs (73%) in the measured order, where the mark was 75% and chance gives 50%. No other reagent or sort of surface was tested. Si(CH₃)₄, which doesn't react, lay above SiCl₄ on 5 of the 5 fluorides that have both values, where the mark was 5 of 6. No single step's measured barrier was found.", "A search with twice the effort and another seed led DFT to a highest saddle or a product over 0.1 eV lower in 8 of 28 repeated cases (by up to 1.19 eV), and to another sort of outcome in 3. On bare oxides alone, it found a lower one in 4 of 7. A finer k-mesh changed 14 cases' energies by 0.003 eV on average (0.4% of their mean size), and by at most 0.01.", "Molecules and crystals passed our check of the changes between like cases, against measured or tabulated enthalpies, which include the vibrations that these energies lack. r²SCAN+rVV10's mean errors, with their shares of the enthalpies' mean size, were 0.17 eV (5%) for 19 sublimations of halides, 0.10 eV (9%) for 13 gaseous dimers and adducts, 0.31 eV (33%) for 9 gas reactions that each exchange two to four F for Cl (half of it from InF₃ alone) and 0.33 eV (35%) for 4 reactions that form gaseous acetylacetonates. In the first two groups its values mostly lie above the enthalpies. On r²SCAN+rVV10's structures the four shares were 4, 8, 50 and 52% in HSE06-D3(BJ); 11, 10, 39 and 46% in rev-vdW-DF2; 43, 42, 41 and 53% in RPBE; 4, 5, 35 and 24% in ωB97M-V.", "Energies are electronic ones, extrapolated to no smearing, with no zero-point, thermal or entropy terms and no spin–orbit coupling. They hold for this slab and coverage, and the slab's size wasn't varied for this case."], "reacting_bonds": {"site_and_mechanism": "Si goes to a bridging F of the same Zn atom", "bonds_to_form": ["Cl146–Zn131", "Si145–F144"], "bonds_to_break": ["Si145–Cl146"], "bonds_free_to_break_or_stay": ["F144–Zn131", "F144–Zn133"]}, "outcome": "One saddle was found on the path. Off this path, a larger rise is the leaving molecule's desorption (with any later settling of the surface), after the exchange, from the most strongly bound state that a separate search found.", "values": [{"quantity": "barrier", "definition": "The energy of the saddle less that of the path's start.", "eV": {"r²SCAN+rVV10": 0.65, "HSE06-D3(BJ)": 0.71, "rev-vdW-DF2": 0.65, "RPBE": 0.75, "ωB97M-V": 0.65}, "agreement": "The slab's 4 methods with dispersion span 0.06 eV, or 9% of r²SCAN+rVV10's value.", "zero_point_term_to_add_eV": {"r²SCAN+rVV10": -0.01}}, {"quantity": "saddle's energy from the gas", "definition": "The energy of the saddle less that of the reactants apart. It's negative where the saddle lies below the gas's level.", "eV": {"r²SCAN+rVV10": -0.06, "HSE06-D3(BJ)": 0.05, "rev-vdW-DF2": 0.15, "RPBE": 1.24, "ωB97M-V": -0.04}, "agreement": "The slab's 4 methods with dispersion disagree on the sign, and span 0.21 eV. RPBE, without dispersion, has the opposite sign to r²SCAN+rVV10."}, {"quantity": "reverse barrier", "definition": "The energy of the saddle less that of the path's end.", "eV": {"r²SCAN+rVV10": 1.13, "HSE06-D3(BJ)": 1.12, "rev-vdW-DF2": 1.04, "RPBE": 0.91, "ωB97M-V": 1.12}, "agreement": "The slab's 4 methods with dispersion span 0.09 eV, or 8% of r²SCAN+rVV10's value.", "zero_point_term_to_add_eV": {"r²SCAN+rVV10": -0.02}}, {"quantity": "largest rise", "definition": "Each method's own largest rise from one state to a later one, between the reactants and the products, among the path's states that it calculated. In r²SCAN+rVV10 it's from the path's start to the saddle.", "eV": {"r²SCAN+rVV10": 0.65, "HSE06-D3(BJ)": 0.71, "rev-vdW-DF2": 0.65, "RPBE": 1.24, "ωB97M-V": 0.65}, "agreement": "The slab's 4 methods with dispersion span 0.06 eV, or 9% of r²SCAN+rVV10's value.", "zero_point_term_to_add_eV": {"r²SCAN+rVV10": -0.01}}, {"quantity": "adsorption energy", "definition": "The energy of the path's start less that of the reactants apart. It's negative where the gas binds, before it reacts. Only places near the reacting sites were searched.", "eV": {"r²SCAN+rVV10": -0.71, "HSE06-D3(BJ)": -0.66, "rev-vdW-DF2": -0.5, "RPBE": 0.49, "ωB97M-V": -0.69}, "agreement": "The slab's 4 methods with dispersion agree on the sign, and span 0.21 eV, or 30% of r²SCAN+rVV10's value. RPBE, without dispersion, has the opposite sign to r²SCAN+rVV10."}, {"quantity": "reaction energy", "definition": "The energy of the products apart less that of the reactants apart. It's negative where the step releases energy. The surface after was relaxed from this path's end, and may not be in its lowest form.", "eV": {"r²SCAN+rVV10": -0.94, "HSE06-D3(BJ)": -0.95, "rev-vdW-DF2": -0.89, "RPBE": -0.77, "ωB97M-V": -0.91}, "agreement": "The slab's 4 methods with dispersion agree on the sign, and span 0.06 eV, or 6% of r²SCAN+rVV10's value. RPBE, without dispersion, has the same sign as r²SCAN+rVV10."}, {"quantity": "reaction energy before anything leaves", "definition": "The energy of the path's end less that of the reactants apart.", "eV": {"r²SCAN+rVV10": -1.18, "HSE06-D3(BJ)": -1.08, "rev-vdW-DF2": -0.89, "RPBE": 0.33, "ωB97M-V": -1.16}, "agreement": "The slab's 4 methods with dispersion agree on the sign, and span 0.29 eV, or 25% of r²SCAN+rVV10's value. RPBE, without dispersion, has the opposite sign to r²SCAN+rVV10."}, {"quantity": "desorption energy of what leaves", "definition": "The energy of the products apart less that of the path's end. It includes the surface's relaxation afterwards, and no barrier to it was searched for.", "eV": {"r²SCAN+rVV10": 0.25, "HSE06-D3(BJ)": 0.13, "rev-vdW-DF2": 0.01, "RPBE": -1.09, "ωB97M-V": 0.25}, "agreement": "The slab's 4 methods with dispersion agree on the sign, and span 0.24 eV, or 96% of r²SCAN+rVV10's value. RPBE, without dispersion, has the opposite sign to r²SCAN+rVV10."}, {"quantity": "energy of the deepest bound state that a separate search found", "definition": "From the reactants apart. The potential proposed it, and DFT relaxed it. The way into it wasn't calculated. In it the exchange is done, and the molecule that is to leave is still adsorbed. It has the bonds Zn130–F139 2.21, Zn131–Cl146 2.27, Zn136–Cl146 2.29, F139–Si145 1.67, Si145–C147 1.85, Si145–C151 1.85 and Si145–C155 1.85 Å.", "eV": {"r²SCAN+rVV10": -1.82, "HSE06-D3(BJ)": -1.76, "rev-vdW-DF2": -1.51, "RPBE": -0.38, "ωB97M-V": -1.77}, "agreement": "The slab's 4 methods with dispersion agree on the sign, and span 0.31 eV, or 17% of r²SCAN+rVV10's value. RPBE, without dispersion, has the same sign as r²SCAN+rVV10."}, {"quantity": "rise from that state", "definition": "The energy of the leaving gas and the surface after the step, less that state's. It is the leaving molecule's desorption (with any later settling of the surface), after the exchange, from the most strongly bound state that a separate search found. It matters only if the molecule reaches that state. The other values count from the path's own states.", "eV": {"r²SCAN+rVV10": 0.88, "HSE06-D3(BJ)": 0.81, "rev-vdW-DF2": 0.62, "RPBE": -0.38, "ωB97M-V": 0.86}, "agreement": "The slab's 4 methods with dispersion span 0.26 eV, or 30% of r²SCAN+rVV10's value. RPBE, without dispersion, has the opposite sign to r²SCAN+rVV10."}], "states": {"about": "All of these are r²SCAN+rVV10's, unless a key names another method. An atom's number is its place in the cell, and a bonded neighbour is any atom within about 1.3 times the sum of the covalent radii, which at a saddle can be a mere contact. Energies count from the surface before the step, with any arriving gas far away. An imaginary wavenumber is from DFT's curvature along a direction that the optimiser's model gave, so its size is a lower limit. A slab's gap and edges are those of the whole thin slab at its k-points, surface states and underside included, so they aren't the material's own. Where a molecule has no bound empty level, its LUMO is a state of its box. The dipole is the whole cell's, and is positive where its positive end is on top.", "in_order": [{"state": "the surface before the step", "is": "a minimum", "lengths_Å": {"F144–Zn131": 1.94, "F144–Zn133": 1.94}, "bonded_neighbours_Å": {"Zn131": "F139 1.92, F144 1.94, F122 2.08, F107 2.23, O117 2.01", "Zn133": "O125 1.90, O117 2.09, F144 1.94, F138 1.95", "F144": "Zn131 1.94, Zn133 1.94"}, "bader_charges_e": {"Zn131": 1.46, "Zn133": 1.41, "F144": -0.74}, "gap_eV": {"r²SCAN+rVV10": 1.79, "HSE06-D3(BJ)": 3.08}, "band_edges_from_the_vacuum_eV": {"r²SCAN+rVV10": {"highest_filled": -7.93, "lowest_empty": -6.14}, "HSE06-D3(BJ)": {"highest_filled": -8.88, "lowest_empty": -5.8}}, "dipole_e_Å": -0.04}, {"state": "the arriving gas", "is": "a molecule of SiC₃H₉Cl", "lengths_Å": {"Si145–Cl146": 2.08}, "bonded_neighbours_Å": {"Si145": "C151 1.86, C147 1.86, C155 1.86, Cl146 2.08", "Cl146": "Si145 2.08"}, "bader_charges_e": {"Si145": 2.96, "Cl146": -0.81}, "homo_lumo_gap_eV": {"r²SCAN+rVV10": 7.08, "HSE06-D3(BJ)": 7.34}}, {"state": "the path's start", "is": "a minimum", "energy_eV": -0.71, "lengths_Å": {"Cl146–Zn131": 2.64, "Si145–F144": 3.32, "Si145–Cl146": 2.15, "F144–Zn131": 1.96, "F144–Zn133": 1.94}, "bonded_neighbours_Å": {"Zn131": "F139 1.93, F144 1.96, F122 2.16, F107 2.32, O117 2.04, Cl146 2.64", "Zn133": "O125 1.90, O117 2.06, F144 1.94, F138 1.95", "F144": "Zn133 1.94, Zn131 1.96", "Si145": "C155 1.85, C151 1.85, C147 1.85, Cl146 2.15", "Cl146": "Si145 2.15, Zn131 2.64"}, "bader_charges_e": {"Zn131": 1.45, "Zn133": 1.4, "F144": -0.76, "Si145": 2.93, "Cl146": -0.75, "sum over the atoms from the gas": 0.1}, "gap_eV": {"r²SCAN+rVV10": 1.82, "HSE06-D3(BJ)": 3.1}, "dipole_e_Å": 0.63}, {"state": "the saddle", "is": "a saddle", "energy_eV": -0.06, "lengths_Å": {"Cl146–Zn131": 2.35, "Si145–F144": 1.96, "Si145–Cl146": 2.54, "F144–Zn131": 2.16, "F144–Zn133": 2.06}, "angles_deg": {"Si145–Cl146–Zn131": 88, "F144–Zn131–Cl146": 73, "Cl146–Si145–F144": 72, "Zn131–F144–Si145": 111, "Zn133–F144–Si145": 129}, "imaginary_wavenumber_per_cm": 141, "bonded_neighbours_Å": {"Zn131": "F139 1.95, F122 2.14, F144 2.16, F107 2.20, O117 2.05, Cl146 2.35", "Zn133": "O125 1.90, O117 1.99, F138 1.94, F144 2.06", "F144": "Si145 1.96, Zn133 2.06, Zn131 2.16", "Si145": "C155 1.85, C147 1.86, C151 1.88, F144 1.96, Cl146 2.54", "Cl146": "Zn131 2.35, Si145 2.54"}, "bader_charges_e": {"Zn131": 1.42, "Zn133": 1.39, "F144": -0.84, "Si145": 2.92, "Cl146": -0.65}, "gap_eV": {"r²SCAN+rVV10": 1.78, "HSE06-D3(BJ)": 2.74}, "dipole_e_Å": 0.48}, {"state": "the path's end", "is": "a minimum", "energy_eV": -1.18, "lengths_Å": {"Cl146–Zn131": 2.28, "Si145–F144": 1.68, "Si145–Cl146": 4.13, "F144–Zn131": 2.34, "F144–Zn133": 2.25}, "bonded_neighbours_Å": {"Zn131": "F139 1.96, F122 2.15, F107 2.16, O117 2.07, Cl146 2.28", "Zn133": "O125 1.90, O117 1.94, F138 1.93, F144 2.25", "F144": "Si145 1.68, Zn133 2.25", "Si145": "F144 1.68, C147 1.85, C155 1.85, C151 1.85", "Cl146": "Zn131 2.28, Zn113 2.53"}, "bader_charges_e": {"Zn131": 1.41, "Zn133": 1.38, "F144": -0.89, "Si145": 3.03, "Cl146": -0.63}, "gap_eV": {"r²SCAN+rVV10": 1.81, "HSE06-D3(BJ)": 3.09}, "dipole_e_Å": 0.66, "other_bonds_since_the_reactants": "Zn113–Cl146 formed"}, {"state": "the surface after the step", "is": "a minimum", "lengths_Å": {"Cl146–Zn131": 2.29}, "bonded_neighbours_Å": {"Zn131": "F139 1.93, F122 2.08, F107 2.20, O117 2.02, Cl146 2.29", "Zn133": "O125 1.90, O117 2.10, F138 1.96, Cl146 2.28", "Cl146": "Zn133 2.28, Zn131 2.29"}, "bader_charges_e": {"Zn131": 1.39, "Zn133": 1.34, "Cl146": -0.58}, "gap_eV": {"r²SCAN+rVV10": 1.79, "HSE06-D3(BJ)": 3.07}, "band_edges_from_the_vacuum_eV": {"r²SCAN+rVV10": {"highest_filled": -7.9, "lowest_empty": -6.11}, "HSE06-D3(BJ)": {"highest_filled": -8.85, "lowest_empty": -5.78}}, "dipole_e_Å": -0.02, "other_bonds_since_the_reactants": "Zn133–Cl146 formed"}, {"state": "the leaving gas", "is": "a molecule of SiC₃H₉F", "lengths_Å": {"Si145–F144": 1.61}, "bonded_neighbours_Å": {"F144": "Si145 1.61", "Si145": "F144 1.61, C155 1.86, C151 1.86, C147 1.86"}, "bader_charges_e": {"F144": -0.88, "Si145": 3.06}, "homo_lumo_gap_eV": {"r²SCAN+rVV10": 7.31, "HSE06-D3(BJ)": 7.63}}]}, "structures": {"about": "Positions in Å of the reacting groups and the atoms that hold them, with the vacuum along +z. The minima and saddles are r²SCAN+rVV10's. The slab is periodic in its plane, so two bonded atoms may be printed a cell apart."}, "run_times": ["search for a molecule's low forms with the learned potential OrbMol-v2, 2 runs (14 atoms): 22 to 32 s each on 8 vCPUs (AMD EPYC).", "search for the step's paths with the learned potential PET-MAD and D3(BJ) (158 atoms): 7,387 s on 16 vCPUs (AMD EPYC).", "r²SCAN+rVV10 relaxation, with the learned potential PET-MAD choosing the steps, 13 runs (144 to 158 atoms): 44 to 209 s each on 16 vCPUs (AMD EPYC, Intel Xeon).", "r²SCAN+rVV10 single point, with a search for lower electronic states, 16 runs (144 to 158 atoms): 71 to 196 s each on 16 vCPUs (AMD EPYC, Intel Xeon).", "r²SCAN+rVV10 relaxation of a molecule in the DFT code, with the learned potential PET-MAD choosing the steps, 3 runs (14 atoms): 24 to 62 s each on 8 vCPUs (AMD EPYC, Intel Xeon).", "r²SCAN+rVV10 single point of a molecule in the DFT code, with a search for lower electronic states, 5 runs (14 atoms): 28 to 68 s each on 8 vCPUs (AMD EPYC, Intel Xeon).", "r²SCAN+rVV10 search for saddles and their ends in the DFT code, with the learned potential PET-MAD choosing the steps (158 atoms): 1,751 s on 16 vCPUs (AMD EPYC).", "rev-vdW-DF2 single point of a molecule in the DFT code, with a search for lower electronic states, 4 runs (14 atoms): 30 to 47 s each on 8 vCPUs (AMD EPYC, Intel Xeon).", "RPBE single point of a molecule in the DFT code, with a search for lower electronic states, 4 runs (14 atoms): 9 to 30 s each on 8 vCPUs (AMD EPYC).", "HSE06-D3(BJ) single point of a molecule in the DFT code, with a search for lower electronic states, 4 runs (14 atoms): 24 to 60 s each on 8 vCPUs (AMD EPYC).", "ωB97M-V single point of a molecule in the DFT code, with a search for lower electronic states, 2 runs (14 atoms): 104 to 158 s each on 8 vCPUs (AMD EPYC).", "rev-vdW-DF2 single point, with a search for lower electronic states, 4 runs (144 to 158 atoms): 48 to 84 s each on 16 vCPUs (AMD EPYC).", "RPBE single point, with a search for lower electronic states, 4 runs (144 to 158 atoms): 33 to 108 s each on 16 vCPUs (AMD EPYC).", "HSE06-D3(BJ) single point, with a search for lower electronic states, 3 runs (144 to 158 atoms): 15 to 28 s each on one H100.", "ωB97M-V single point, with a search for lower electronic states, 2 runs (144 to 158 atoms): 29 to 39 s each on one H100.", "rev-vdW-DF2 single points on 4 structures in the DFT code, with a search for lower electronic states (158 atoms): 470 s on 16 vCPUs (AMD EPYC).", "RPBE single points on 4 structures in the DFT code, with a search for lower electronic states (158 atoms): 261 s on 16 vCPUs (AMD EPYC).", "HSE06-D3(BJ) single points on 4 structures in the DFT code, with a search for lower electronic states (158 atoms): 81 s on one H200.", "ωB97M-V single points on 4 structures in the DFT code, with a search for lower electronic states (158 atoms): 123 s on one H200.", "r²SCAN+rVV10 force constants by finite differences in the DFT code, 5 runs (144 to 158 atoms): 589 to 1,775 s each on 16 vCPUs (AMD EPYC, Intel Xeon).", "r²SCAN+rVV10 force constants by finite differences in the DFT code, 2 runs (14 atoms): 160 to 211 s each on 8 vCPUs (AMD EPYC).", "search for bound states with the learned potential PET-MAD and D3(BJ) (158 atoms): 307 s on 16 vCPUs (Intel Xeon).", "HSE06-D3(BJ) single point, with a search for lower electronic states (144 atoms): 15 s on one H200.", "ωB97M-V single point, with a search for lower electronic states, 2 runs (144 atoms): 29 to 31 s each on one H200.", "search for low forms with the learned potential PET-MAD and D3(BJ) (144 atoms): 975 s on 16 vCPUs (AMD EPYC).", "r²SCAN+rVV10 relaxation of a molecule in the DFT code, with the learned potential OrbMol-v2 choosing the steps, 2 runs (14 atoms): 19 to 33 s each on 16 vCPUs (AMD EPYC).", "a run of the DFT code that needed more memory, 2 runs (14 atoms): 55 to 87 s each on 8 vCPUs (AMD EPYC).", "ωB97M-V single point of a molecule in the DFT code, with a search for lower electronic states, 2 runs (14 atoms): 18 to 19 s each on one H200."]}